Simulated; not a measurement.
{"formula": "Rh2CuSn", "space_group": "Fm-3m", "property": "optical response and colour of a metal", "method": {"name": "r²SCAN", "program": "dft", "known_error": "In our tests on 21 metals, its reflectance near 633 nm missed the measured one by 4 percentage points in the median, but by 19 to 28 in copper, TiN and AuAl₂, and in an earlier test by 38 in VN."}, "notes": ["The spectrum is that of independent particles, without local fields or spin–orbit coupling. The free electrons' damping isn't calculated, but taken as 0.1 eV. The transitions between bands are smeared by 0.1 eV, and their lifetimes, which would smooth peaks and dips, are left out.", "A reflectance is a flat surface's at normal incidence, and the colour is that of its mirror reflection in daylight. They and ε are means over polarisations. The film is free-standing and has that mean ε, and the sunlight is AM1.5G. The sphere is far smaller than the wavelength, and a value for a range is a mean over photon energy.", "r²SCAN puts the filled d bands of Cu too high, so any transitions from them begin too low, in a true metal by some tenths of an eV.", "The lowest plasmon is taken as the first energy at which ε₁ rises through zero with an ε₂ under 2, or under 5 if that zero is sharp. The strongest peak of energy loss can lie far higher. Over 8 eV ε₁ often grazes zero, so the plasmon can be many eV wide, and another zero could have counted. Its energy hasn't been tested against measurement."], "structure": {"cell": {"a": 6.154}, "sites": [["Rh", "8c", 0.25, 0.25, 0.25], ["Cu", "4a", 0, 0, 0], ["Sn", "4b", 0.5, 0.5, 0.5]], "relaxed_in": "r²SCAN", "starting_structure": "a measured one from the Crystallography Open Database"}, "values": {"unscreened_plasma_energy_of_free_electrons_eV": 5.1, "lowest_plasmon_eV": 18.87, "interband_onset_eV": null, "reflectance_percent": {"450 nm": 48, "550 nm": 54, "633 nm": 56, "650 nm": 57}, "permittivity_at_633_nm": {"ε1": -2.5, "ε2": 20}, "interband_ε2": {"0.5 eV": 16, "0.75 eV": 20, "1 eV": 23, "1.25 eV": 25, "1.5 eV": 24, "2 eV": 19, "3 eV": 10, "5 eV": 5.0}, "plasmonic_quality_−ε1/ε2_at_633_nm": 0.13, "colour_CIELAB": {"L*": 78, "a*": 1, "b*": 6, "C*": 6}, "sunlight_absorbed_by_an_opaque_piece_percent": 43, "daylight_through_a_10_nm_film_percent": 27, "absorption_of_a_small_sphere_in_water_um2_per_um3": {"400 to 700 nm": 19, "700 to 1350 nm": 5.7}, "mean_interband_ε2_from_800_to_2500_nm": 22}, "ground_state": {"method": "r²SCAN", "program": "dft", "energy_above_hull_meV_per_atom": 0, "magnetic_order": "none"}, "notes_on_the_results": {"notes": ["The mean ε₁ first rises through zero at 1.09 eV, but with an ε₂ of 26 that is too damped to count as a plasmon. The lowest zero that is sharp, or has little loss, is the plasmon at 18.87 eV.", "Up to 8 eV, the mean ε₂ of the transitions between bands has local peaks of 25 at 1.3 eV, 9.5 at 5.3 eV and 8.1 at 7.3 eV. It is already over 1 at 0.3 eV, the lowest energy that is looked at, so no onset is given. A clear window, in which it stays under 1 just above the plasmon, is looked for only where the plasmon lies under 5 eV.", "Between 0.5 and 5 eV, a small sphere of it in water absorbs with its most prominent peak at 4.60 eV, where its cross-section for each volume is 53 μm² per μm³ and ε is 0.90 + 5.9i. The sphere's plasmon needs ε₁ near −3.5 and a small ε₂."]}, "run_times": {"this_property": ["r²SCAN single point with independent-particle optics (4 atoms, 1,024 k-points, 29 empty bands): 47 s on 4 vCPUs (AMD EPYC)."]}}